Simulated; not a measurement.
{"formula": "Ti4TaFe", "space_group": "C2/m", "property": "magnetocrystalline anisotropy and orbital moments", "method": {"name": "r²SCAN with spin–orbit coupling, in the projected form, by second variation, summed by tetrahedra", "program": "dft", "known_error": "On 20 ferromagnetic metals in our tests, given their measured structures and orders, it had the measured easy direction for 16 and the anisotropy constant within a factor of two for 10, but another order can reverse its sign. r²SCAN has no unique form for spins that can tilt. On 60 random magnets with small cells, in the DFT code but with smearing, older PAW data and coarser k-meshes, the spin–orbit part in its multicollinear form, which we trust less, differed from the projected form's by a median of 21%, and had the other sign for 6. In the projected form, second variation came within 10% of self-consistent runs for 56 of the 58 of those that had both."}, "notes": ["With so heavy an element, second variation can be a third off a self-consistent result.", "The anisotropy is for 0 K, and includes the dipolar energy. We haven't tested the orbital moments against measurements.", "An element's sites are numbered as they come in the structure.", "The remaining notes are on the crystal's structure and ground state.", "r²SCAN puts the magnetic metals Cr, Fe and Co too low in energy beside many of their compounds, so one that has been made can seem unstable, most of all where that element is among its competing phases.", "r²SCAN can give a metal moments that are too large, or that the real one lacks, and can choose the wrong order."], "caution": "Some of these results are doubtful; see the notes after them.", "values": {"anisotropy_constant_MJ_per_m3": 0.11, "anisotropy_energy_meV_per_magnetic_atom": 0.062, "easy_axis": "b", "hard_axis": "[0.23 0 1]", "direction_is_clear_of_the_k_point_error": false, "spin_magnetisation_T": 0.06, "orbital_moments_μB": {"spins along b": {"Ti1": -0.006, "Ti2": -0.01, "Ta": 0.002, "Fe": 0.019}, "spins along [1 0 0.35]": {"Ti1": -0.012, "Ti2": -0.007, "Ta": 0.002, "Fe": 0.022}}}, "structure": {"cell": {"a": 9.352, "b": 4.471, "c": 5.444, "beta": 123.75}, "sites": [["Ti", "4i", 0.2989, 0, 0.6573], ["Ti", "4i", 0.3504, 0, 0.1901], ["Ta", "2a", 0, 0, 0], ["Fe", "2c", 0, 0, 0.5]], "relaxed_in": "r²SCAN", "starting_structure": "a calculated one from the Alexandria database"}, "ground_state": {"method": "r²SCAN", "program": "dft", "energy_above_hull_meV_per_atom": 70, "magnetic_order": "ferrimagnetic", "kind_of_order_is_decided_in_this_method": false}, "notes_on_the_results": {"notes": ["Spin–orbit coupling is added to the collinear state by second variation. In r²SCAN the spin moments within atomic spheres are Ti1 0.19, Ti2 0.23, Ta 0.06, Fe −0.87 μB.", "The easiest direction comes out as b. Spins along [1 0 0.35] cost 0.062 meV per magnetic atom more, and along [0.23 0 1], the hardest, 0.215. The barrier between the first two is K = 0.105 MJ/m³, to within about 0.066 from the k-points and how they are summed. K is too near its error, so which direction is easier isn't settled.", "In meV per magnetic atom, the energy along [1 0 0.35] less that along b is made of +0.0288 from spin–orbit coupling in second variation with smearing, +0.0347 from removing the smearing and −0.0013 from the dipolar fields between the atoms (without a sample's shape). Half the change in each element's spin–orbit energy is Ti +0.0013, Ta +0.0206, Fe −0.0021. That splits what two elements cause together equally between them, and would add up to the first part if second order were exact. The shares leave out what removing the smearing adds, so they are at best a rough guide to which element causes the anisotropy.", "Orbital moments are means over a site's atoms, projected on orthogonalised (Löwdin) atomic orbitals, in second variation, and positive where parallel to the atom's spin.", "The anisotropy field 2|K|/M would be 4.1 T and the hardness 5.67, but no field, magnetic hardness or energy product is given as a value, since K's sign isn't settled.", "The dipolar part is summed over the spin density of the run without spin–orbit coupling. It leaves out each atom's field on itself, taking an atom to be all the points that lie nearest to it. With touching spheres as the atoms, it would be −0.002 meV per magnetic atom, in place of −0.001.", "In its projected form, r²SCAN sees the spin density only along the direction that is being tested, so a tilt of the spins away from that direction has no exchange field.", "The finest k-mesh has 3,840 points. The directions' energies are summed on it by tetrahedra, which have no smearing but converge more slowly with the k-mesh. The density, the spin and orbital moments and the elements' shares have a Gaussian smearing of 0.1 eV. The PAW data and the cutoff, of 561 eV, are the defaults of the DFT code.", "The remaining notes are on the crystal's structure and ground state.", "The magnetic order is undecided, since the lowest states are too close to rank with confidence."]}, "run_times": {"this_property": ["r²SCAN single point (6 atoms, 480 k-points, spin-polarised): 36 s on 4 vCPUs (Intel Xeon).", "NumPy and SciPy, dipolar sum over the spin density: 2 s on 4 vCPUs (Intel Xeon).", "r²SCAN single point with force-theorem magnetic anisotropy, continued from the converged state (6 atoms, 480 k-points, 3,840-point k-mesh for the non-self-consistent bands, spin-polarised): 4.3 min on 4 vCPUs (Intel Xeon).", "Together these used 20 vCPU-minutes."]}}